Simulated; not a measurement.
{"formula": "Rb3LaHo2Se6", "space_group": "C2/m", "property": "electric field gradients and quadrupole couplings", "method": {"name": "r²SCAN+rVV10", "program": "our DFT code", "known_error": "In our tests on 74 crystals, 83 quadrupole couplings of various elements lay typically 10% from the measured ones, and within 25% four times in five, though small ones can be far off."}, "notes": ["The gradients are for atoms at rest. Vzz is the tensor's principal value of largest size. A coupling is the size of eQVzz/h, for the isotope's tabulated quadrupole moment Q (Stone, IAEA, INDC(NDS)-0833, 2021). A site's number counts its element's sites in the structure's order.", "Any hyperfine field from the 4f moments of Ho is left out.", "The remaining notes are on the crystal's structure and ground state.", "Ho is calculated as trivalent, with its 4f electrons held in the core, so their moment and levels are left out. Its PAW file is pslibrary's, regenerated with an added f projector that was set by agreement with VASP.", "The gap in r²SCAN+rVV10 is usually too narrow, but the 4f levels that are left out, above all Pr's and Tb's, can really lie inside a wide gap, and make the real one narrower still."], "values": {"sites": {"Rb1": {"Vzz_1e21_V_per_m2": -5.35, "asymmetry": 0.02, "isotope": "87Rb", "quadrupole_coupling_size_MHz": 17.3, "highest_NQR_line_MHz": 8.64}, "Rb2": {"Vzz_1e21_V_per_m2": -5.14, "asymmetry": 0.03, "isotope": "87Rb", "quadrupole_coupling_size_MHz": 16.6, "highest_NQR_line_MHz": 8.3}, "La": {"Vzz_1e21_V_per_m2": 5.21, "asymmetry": 0.04, "Vzz_axis": "at 58° to its shortest bond (to Se)", "isotope": "139La", "quadrupole_coupling_size_MHz": 25.9, "highest_NQR_line_MHz": 5.56}, "Ho": {"Vzz_1e21_V_per_m2": null}, "Se1": {"Vzz_1e21_V_per_m2": -2.33, "asymmetry": 0.32}, "Se2": {"Vzz_1e21_V_per_m2": -2.3, "asymmetry": 0.26}}}, "structure": {"cell": {"a": 7.378, "b": 12.781, "c": 8.268, "beta": 107.34}, "sites": [["Rb", "2a", 0, 0, 0], ["Rb", "4g", 0, 0.3363, 0], ["La", "2d", 0, 0.5, 0.5], ["Ho", "4h", 0, 0.167, 0.5], ["Se", "4i", 0.2191, 0, 0.6982], ["Se", "8j", 0.24, 0.3265, 0.6993]], "relaxed_in": "r²SCAN+rVV10", "starting_structure": "a calculated one from the Alexandria database"}, "ground_state": {"method": "r²SCAN+rVV10", "program": "our DFT code", "energy_above_hull_meV_per_atom": 7, "magnetic_order_without_4f_moments": "none"}, "notes_on_the_results": {"notes": ["In 10²¹ V/m², Vzz comes out as +2.41 (asymmetry 0.07) at Ho. That isn't given as a value, since the 4f electrons are frozen as a round shell, which leaves out their own gradient."]}, "run_times": {"this_property": ["Our DFT code, r²SCAN+rVV10 single point with electric field gradients (12 atoms, 108 k-points): 16 s on 16 vCPUs (Intel Xeon)."]}}